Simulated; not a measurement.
{"material": "amorphous Hf₄₉La₂₁Zr₁₇Al₁₃ oxynitride with 6% N", "nominal_atomic_percent": {"Al": 4.68, "Hf": 17.65, "La": 7.56, "N": 3.84, "O": 60.15, "Zr": 6.12}, "how_its_cells_were_made": "The learned potential PET-MAD-S 1.6 cooled 6 melts of about 99 atoms (starting temperature 4100 to 4500 K) at 89 to 99 K/ps, with its pressure corrected to DFT's, to 45% of their starting temperature, and then to 300 K in a few ps. VASP, in r²SCAN+rVV10 without spin, then relaxed each glass's atoms and volume at 0 K. Springs kept the hot anions from pairing. So fast a quench leaves more disorder than a real glass has, and the composition may really crystallise or unmix.", "cell": "Number 4 of 6. One cell's values scatter about the glass's.", "atoms_in_the_cell": {"Al": 5, "Hf": 17, "La": 7, "N": 4, "O": 58, "Zr": 6}, "structure": {"method": "A learned potential's quench, last relaxed in r²SCAN+rVV10 by our DFT code.", "cubic_cell_side_angstrom": 10.922, "positions_angstrom": {"Al": [[5.71, 10.38, 4.24], [3.34, 6.09, 5.53], [8.64, 5.24, 4.29], [3.66, 3.51, 7.32], [4.49, 0.32, 9.83]], "Hf": [[6.06, 7.53, 4.91], [0.61, 4.91, 3.27], [8.53, 10.09, 5.32], [2.54, 9.04, 9.96], [9.9, 4.67, 7.8], [6.52, 4.35, 6.23], [6.13, 1.21, 6.68], [7.63, 6.83, 10.3], [8.36, 7.35, 7.38], [10.51, 0.46, 0.5], [5.11, 1.64, 1.37], [0.78, 1.84, 5.68], [10.55, 9.76, 8.48], [0.38, 10.47, 3.55], [5.06, 6.69, 8.21], [9.27, 1.66, 7.86], [4.62, 4.23, 10.13]], "La": [[4.92, 4.72, 2.79], [8.5, 2.09, 3.52], [9.47, 3.82, 0.4], [3.04, 9.51, 6.29], [5.28, 9.09, 1.47], [8.93, 7.9, 2.37], [7.23, 10.08, 9.49]], "N": [[0.21, 0.7, 7.65], [9.98, 0.7, 4.71], [10.28, 6.3, 4.17], [3.49, 1.29, 0.19]], "O": [[1.98, 7.23, 6.05], [10.21, 9.87, 1.76], [1.02, 3.26, 4.26], [5.62, 0.72, 8.51], [4.57, 9.48, 10.19], [7.29, 8.58, 6.14], [5.21, 4.58, 8.05], [7.42, 6.5, 3.78], [5.83, 5.95, 10.21], [7.08, 0.63, 4.85], [3.76, 2.6, 2.61], [9.32, 0.29, 9.65], [6.04, 0.38, 0.13], [0.57, 4.96, 9.19], [1.75, 0.23, 4.93], [0.95, 0.91, 2.1], [9.11, 1.73, 1.27], [7.36, 8.46, 0.55], [4.99, 5.42, 4.99], [0.75, 2.04, 10.56], [3.45, 7.91, 8.44], [9.89, 9.03, 4.21], [1.48, 8.7, 3.98], [10.65, 6.52, 7.2], [2.25, 2.38, 6.99], [3.23, 4.32, 0.71], [3.5, 2.92, 9.01], [7.17, 3.93, 4.33], [8.76, 6.03, 0.78], [5.36, 0.24, 2.75], [8.62, 5.23, 6.14], [0.83, 10.25, 10.13], [2.88, 5.1, 6.94], [2.54, 5.77, 3.92], [6.64, 7.88, 8.67], [9.74, 8.88, 6.66], [5.85, 3.44, 0.74], [7.14, 9.25, 3.77], [0.73, 4.04, 1.35], [4.95, 10.71, 5.82], [6.58, 6.33, 6.76], [2.79, 8.82, 1.11], [1.24, 6.47, 1.78], [4.48, 6.87, 2.17], [8.04, 0.09, 7.24], [4.63, 8.81, 4.0], [3.26, 5.68, 9.51], [9.05, 8.36, 9.12], [8.45, 5.75, 8.77], [1.24, 8.77, 7.97], [7.55, 2.7, 6.97], [1.4, 7.34, 10.08], [10.27, 3.05, 6.67], [4.45, 7.45, 6.24], [4.97, 2.82, 6.26], [3.05, 10.82, 8.69], [9.49, 4.18, 3.05], [9.26, 3.19, 9.11]], "Zr": [[1.69, 5.5, 10.91], [0.1, 7.68, 5.37], [1.83, 1.48, 8.88], [1.71, 6.61, 8.09], [2.64, 7.6, 2.69], [2.17, 2.38, 1.37]]}}, "density": {"method": "The volume that VASP's r²SCAN+rVV10 gave after the learned potential's quench.", "known_error": "It was 4% from the measured density (root mean square) in 45 oxide glasses and dense films.", "g_per_cm3": 7.23}, "thermal_conductivity": {"method": "Calculated by the harmonic theory of Allen and Feldman, in r²SCAN+rVV10 without spin, by our plane-wave PAW DFT code. That relaxed the cell's atoms again at its volume, to 0.003 eV/Å, and found its force constants by perturbation theory, at 500 eV and Γ. They were interpolated to 4×4×4 wavevectors, with the long-ranged forces of the Born charges. A mode's diffusivity sums its couplings to the others by the heat flux, and we gave that sum's delta function a Gaussian's standard deviation of 1.2 meV, which is four spacings of the lower half of the modes. The modes have Bose–Einstein statistics, and the structure is frozen at every temperature. Anharmonicity, the long free paths of sound waves, any electrons' heat and a film's interfaces are left out.", "known_error": "It usually reads low, and it failed its check on films. For about 55 bulk oxide glasses at room temperature, it gave a median 0.8 of the measured value, and 0.65 to 1.1 for eight in ten. About a quarter of those were measured as diffusivities, which we multiplied by our own heat capacities. For 19 oxide and nitride films the median was 0.8 too, but that range was 0.5 to 1.6, and it predicted the changes between one laboratory's films no better than assuming none. In–Zn and In–Ga–Zn oxides read 0.45 to 0.75, and no oxide of Hf or Zr could be checked. Other temperatures are nearly unchecked, and the cold values can be much lower still, as Si₃N₄'s was at 100 K.", "at_300_k_w_per_m_k": 0.768, "along_x_y_and_z_at_300_k_w_per_m_k": [0.714, 0.835, 0.755], "by_temperature_w_per_m_k": {"100 K": 0.371, "150 K": 0.517, "200 K": 0.629, "250 K": 0.71, "300 K": 0.768, "400 K": 0.84, "500 K": 0.88, "600 K": 0.904}}, "dielectric_response": {"method": "Perturbation theory in r²SCAN+rVV10 by our DFT code, on a shifted 2×2×2 mesh, with the ions' part from the harmonic modes at Γ. One soft mode can dominate that part in a cell.", "known_error": "These weren't themselves checked against measurements. In 356 oxide cells both constants were a median 2% above those of a method in VASP, whose static constant erred by about 25% against measured oxides. That one was 1.6 to 1.8 times too high for five of nine films with much La or Zr, and only 0.4 to 0.6 of the four highest measured constants, those of Nb₂O₅, SrTa₂O₆, LaLuO₃ and a bismuth borate.", "electronic_dielectric_constant": 4.24, "static_dielectric_constant": 17.5, "mean_born_charges_e": {"Al": 2.95, "Hf": 4.79, "La": 4.26, "N": -2.92, "O": -2.45, "Zr": 4.68}}, "run_times": ["r²SCAN+rVV10 relaxation, perturbation theory with a field and Allen–Feldman sums in our DFT code (97 atoms): 704 s on 16 vCPUs (AMD EPYC)."]}